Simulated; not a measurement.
{"formula": "Tl3HgZn2F9", "space_group": "P-3m1", "property": "band gap", "method": {"name": "HSE06, without phonons or spin–orbit coupling, but for the values that name the coupling", "program": "dft"}, "notes": ["The change that spin–orbit coupling makes to the gap is from HSE06 made self-consistent with it.", "In our tests on five halides of Tl or Pb, HSE06's gap with the coupling was 0.4 to 1.0 eV narrower than the measured one."], "structure": {"cell": {"a": 5.97, "c": 7.424}, "sites": [["Tl", "1a", 0, 0, 0], ["Tl", "2d", "1/3", "2/3", 0.3292], ["Hg", "1b", 0, 0, 0.5], ["Zn", "2d", "1/3", "2/3", 0.8486], ["F", "3e", 0.5, 0, 0], ["F", "6i", 0.1761, 0.8239, 0.6874]], "relaxed_in": "r²SCAN", "starting_structure": "a calculated one from the Alexandria database"}, "values": {"band_gap_eV": 4.4, "gap_type": "indirect", "valence_top_at": "H", "conduction_bottom_at": "L", "least_direct_gap_eV": 4.47, "least_direct_gap_at": "L", "band_gap_with_spin_orbit_eV": 4.33, "least_direct_gap_with_spin_orbit_eV": 4.4}, "ground_state": {"method": "r²SCAN", "program": "dft", "energy_above_hull_meV_per_atom": 5, "band_gap_eV": 3.59, "band_gap_with_spin_orbit_eV": 3.48, "magnetic_order": "none"}, "notes_on_the_results": {"on_the_method": {"known_error": "In our tests on ten ionic halides to which it gave 4 to 6 eV, HSE06 was 1.1 to 2.6 eV narrower than the measured band gap."}}, "run_times": {"this_property": ["HSE06 single point with band energies, 2 runs (15 atoms): 12 s (18 k-points, bands at 1 k-point) and 25 s (36 k-points, bands at 3 k-points) on 16 vCPUs (Intel Xeon).", "HSE06+SOC single point with band energies (15 atoms, 18 k-points, bands at 1 k-point): 96 s on 16 vCPUs (Intel Xeon).", "Together these used 35 vCPU-minutes."]}}